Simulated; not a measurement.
{"material": "amorphous SiO₂/largely crystalline HfO₂ with an oxide layer of 75% Ca and 25% Li", "family": "dipole layers between amorphous silica and largely crystalline hafnia", "design": {"dopant": "Ca", "codopant": "Li", "share": 25}, "added_cations_1e14_per_cm2": {"Ca": 5.44, "Li": 1.81}, "method": "Learned potentials made this structure. NEP89 quenched the two films, and PET-MAD relaxed them, and then, with every mass set to 25 u, melted the middle of the stack at 5000 K, held it at 3200 K for 4.5 ps, cooled it to 1400 K in 9 ps and then to 100 K, and relaxed it. r²SCAN at 500 eV (PAW, Γ point, dipole correction) then relaxed it for up to 12 steps, towards 0.12 eV/Å. Atoms tagged 0 stayed where the potentials put them, and those tagged 2 moved as one body. The undoped stacks' and crystalline oxides' values were calculated beforehand in the DFT code, with the same PAW files. A threshold shift is the vacuum step of a blank, which is the same stack with a layer of HfO₂, less this stack's.", "check_against_measurements": "This method missed its check: for six elements, differences between mean shifts were 0.32 V off, where 0.25 was allowed and predicting no change gives 0.44. That supports a large change's direction, and not its size. The other quantities are unchecked. No measured shift was compared for Ca. No measured shift was compared for Li.", "limits": "There is no silicon channel, gate metal or fixed charge, and the layer was put at the interface by hand. The potentials have no explicit long-range electrostatics. PET-MAD's energies favour large dipoles more than r²SCAN's do, so it probably exaggerates differences between layers. The slab's free faces can set its gap. The melt's height is fixed by an assumed volume for each oxide, which the added thickness mostly repeats.", "note": "This is one small glass. Its step scatters from glass to glass by 0.6 to 1.2 V, depending on the layer, so only the mean of many is a prediction. A state's shares are as the DFT code divides it among the atoms, and another division would give other shares.", "zero_of_the_shifts": "The blank only adds HfO₂ to HfO₂, which should shift nothing, yet its vacuum step lies 0.26 ± 0.05 V from that of the stack with no layer, for an unknown cause. So the zero of these shifts is unsure by about that much, and those from the blank were mostly more negative than the measured ones.", "threshold_shift_of_all_cells_V": {"mean": -0.834, "standard_error": 0.082, "cells": 124, "mean_from_the_stack_with_no_layer": -0.563}, "r2SCAN": {"vacuum_step_hafnia_less_silica_eV": -1.286, "slab_gap_eV": 3.463, "highest_filled_state_shares": {"Si": 0.0, "O": 0.93, "Hf": 0.01, "Li": 0.0, "Ca": 0.06}, "lowest_empty_state_shares": {"Si": 0.0, "O": 0.39, "Hf": 0.61, "Li": 0.0, "Ca": 0.0}, "threshold_shift_V": -0.546, "largest_force_left_eV_per_angstrom": 0.094, "dopants": {"Ca": {"effective_coordination_number": 4.38, "oxygen_bond_angstrom": 2.331, "share_of_its_oxygens_on_Si": 0.52, "share_of_its_oxygens_on_Hf": 0.48}, "Li": {"effective_coordination_number": 2.43, "oxygen_bond_angstrom": 1.91, "share_of_its_oxygens_on_Si": 0.8, "share_of_its_oxygens_on_Hf": 0.2}}, "Si_O_Si_bridges": 42, "oxygens_on_one_Si": 12, "O_O_bonds": 0}, "structure_from_the_learned_potentials": {"cell_angstrom": [10.5, 10.5, 28.0], "elements": "Si O O O O Si O Si O O O O O O O O Si O O O O Si Si O Si Si Si Si O O O O O O O O O Si O O O Si Si O O O Si O Si Si Si Si O O Si O O O O O O O Si Si O O Si Si O Si O O Hf O O O Hf O O Hf O Hf Hf Hf O O O Hf Hf Hf O O O O O O O O O O O Hf O Hf Hf O O O Hf Hf O Hf O Hf O O O O O Hf Hf O O O O O Hf O O O O Hf Hf O Hf O O O O O O O Hf Hf O O Li O O Ca O Ca Li Ca Ca Ca O O Ca", "tags": "111110011001101000000000011101110111111111001001100110110110101100000001212111111121211212121212122122221121111111212222212221112212211122221222111111111111111", "positions_angstrom": [[1.807, 9.61, 11.292], [5.994, 4.22, 11.255], [8.954, 1.568, 14.094], [2.322, 8.028, 11.043], [4.202, 0.059, 10.338], [8.188, 0.898, 6.718], [1.486, 5.811, 5.069], [4.827, 0.653, 15.858], [1.28, 5.765, 12.128], [5.612, 6.841, 7.065], [10.018, 4.666, 8.328], [8.129, 3.325, 9.81], [9.458, 5.089, 13.118], [2.063, 1.444, 7.689], [8.834, 9.077, 10.258], [3.98, 1.221, 5.74], [5.26, 0.381, 6.311], [0.76, 6.857, 7.384], [5.217, 0.581, 7.911], [10.128, 4.132, 5.822], [8.543, 2.496, 7.044], [6.962, 6.324, 7.864], [1.515, 7.2, 5.978], [6.756, 0.891, 5.906], [4.861, 9.972, 9.02], [2.251, 6.386, 10.995], [9.512, 2.566, 10.331], [8.142, 1.113, 12.764], [9.312, 0.175, 5.744], [4.937, 4.933, 13.552], [8.23, 5.678, 10.897], [3.592, 3.254, 12.044], [3.102, 7.544, 6.192], [0.313, 9.508, 11.982], [2.472, 9.331, 15.403], [2.531, 0.067, 12.349], [6.276, 9.326, 9.62], [0.343, 4.448, 12.424], [1.572, 10.371, 9.869], [10.36, 1.742, 9.184], [6.453, 5.408, 9.088], [6.23, 5.684, 14.266], [1.259, 4.335, 5.782], [4.125, 8.691, 8.326], [1.685, 5.827, 9.589], [7.865, 5.227, 6.998], [2.407, 1.551, 6.058], [9.293, 7.556, 12.439], [8.474, 6.179, 12.399], [0.943, 5.465, 8.205], [9.067, 4.085, 7.077], [7.764, 9.155, 9.039], [4.347, 8.205, 13.217], [0.387, 9.993, 7.608], [9.272, 9.06, 11.816], [6.598, 1.367, 12.745], [1.448, 0.438, 5.363], [9.025, 1.509, 11.431], [5.236, 9.652, 15.409], [7.754, 7.709, 8.297], [10.485, 3.669, 11.039], [8.077, 10.421, 8.063], [7.206, 4.591, 10.261], [4.561, 4.494, 11.965], [0.643, 8.482, 5.425], [5.111, 9.277, 5.986], [0.287, 9.986, 5.985], [4.492, 8.036, 6.87], [2.027, 2.975, 5.325], [0.948, 0.635, 8.609], [1.867, 4.512, 7.285], [0.938, 3.531, 13.559], [8.395, 9.543, 21.393], [5.943, 2.43, 19.137], [4.514, 9.536, 22.879], [4.29, 1.53, 14.66], [9.867, 0.896, 18.765], [1.135, 0.482, 17.956], [8.867, 1.317, 17.072], [2.193, 5.991, 17.484], [3.345, 4.202, 17.248], [4.9, 7.883, 18.889], [0.561, 0.781, 22.49], [2.294, 9.478, 17.374], [7.28, 0.794, 21.11], [3.69, 7.843, 17.312], [5.715, 6.671, 15.47], [5.812, 0.789, 22.503], [7.31, 5.786, 16.952], [3.152, 6.027, 21.399], [3.37, 9.579, 19.259], [1.706, 9.529, 22.917], [8.589, 5.987, 19.251], [4.515, 6.03, 22.88], [6.11, 1.174, 16.77], [1.707, 6.026, 22.917], [2.418, 6.483, 15.508], [6.96, 6.042, 22.931], [1.71, 2.528, 22.916], [3.467, 5.974, 19.212], [4.565, 4.286, 20.915], [0.563, 7.78, 22.494], [4.561, 0.784, 20.918], [0.562, 4.279, 22.493], [1.994, 2.56, 17.55], [5.961, 9.546, 18.769], [4.518, 2.538, 22.872], [7.371, 4.881, 15.062], [7.331, 2.576, 17.663], [9.754, 7.603, 18.668], [3.701, 0.694, 17.132], [4.882, 0.712, 18.867], [0.653, 6.051, 18.967], [10.004, 4.386, 18.775], [9.808, 0.793, 20.906], [3.422, 2.504, 19.207], [9.812, 7.788, 20.91], [4.565, 7.779, 20.921], [9.765, 9.543, 22.864], [5.811, 4.289, 22.505], [8.398, 6.042, 21.398], [8.803, 7.181, 16.893], [7.283, 7.791, 21.113], [6.961, 2.54, 22.925], [6.957, 9.54, 22.922], [8.298, 9.927, 12.758], [4.715, 4.228, 18.753], [8.65, 4.184, 17.223], [2.034, 0.779, 21.102], [9.766, 6.037, 22.872], [6.065, 4.098, 17.255], [8.396, 2.543, 21.394], [3.151, 9.53, 21.4], [9.102, 9.512, 19.13], [3.97, 7.938, 15.065], [0.955, 7.976, 17.504], [9.809, 4.291, 20.909], [2.038, 7.778, 21.109], [7.282, 4.296, 21.114], [2.034, 4.278, 21.104], [8.58, 2.555, 19.309], [9.768, 2.539, 22.866], [5.814, 7.786, 22.508], [3.15, 2.531, 21.395], [1.503, 2.116, 15.722], [3.806, 5.852, 11.271], [4.608, 7.639, 11.551], [0.847, 4.389, 17.111], [7.018, 6.439, 13.048], [9.92, 3.246, 15.269], [10.107, 9.523, 15.165], [8.172, 10.288, 15.473], [3.248, 1.574, 11.06], [4.817, 0.034, 12.812], [0.233, 7.571, 15.234], [1.014, 0.379, 14.211], [0.568, 2.657, 18.974], [5.986, 6.298, 18.433], [3.049, 3.387, 14.386]]}, "structure_after_r2SCAN": {"cell_angstrom": [10.5, 10.5, 28.0], "elements": "Si O O O O Si O Si O O O O O O O O Si O O O O Si Si O Si Si Si Si O O O O O O O O O Si O O O Si Si O O O Si O Si Si Si Si O O Si O O O O O O O Si Si O O Si Si O Si O O Hf O O O Hf O O Hf O Hf Hf Hf O O O Hf Hf Hf O O O O O O O O O O O Hf O Hf Hf O O O Hf Hf O Hf O Hf O O O O O Hf Hf O O O O O Hf O O O O Hf Hf O Hf O O O O O O O Hf Hf O O Li O O Ca O Ca Li Ca Ca Ca O O Ca", "tags": "111110011001101000000000011101110111111111001001100110110110101100000001212111111121211212121212122122221121111111212222212221112212211122221222111111111111111", "positions_angstrom": [[1.791, 9.525, 11.25], [5.916, 4.075, 11.154], [8.902, 1.343, 14.045], [2.315, 7.949, 10.989], [4.177, 0.007, 10.339], [8.188, 0.898, 6.718], [1.486, 5.811, 5.069], [4.73, 0.283, 15.744], [1.261, 5.701, 12.133], [5.612, 6.841, 7.065], [10.018, 4.666, 8.328], [8.094, 3.247, 9.741], [9.471, 5.044, 13.152], [2.063, 1.444, 7.689], [8.873, 9.048, 10.186], [3.98, 1.221, 5.74], [5.26, 0.381, 6.311], [0.76, 6.857, 7.384], [5.217, 0.581, 7.911], [10.128, 4.132, 5.822], [8.543, 2.496, 7.044], [6.962, 6.324, 7.864], [1.515, 7.2, 5.978], [6.756, 0.891, 5.906], [4.861, 9.972, 9.02], [2.229, 6.307, 10.995], [9.467, 2.513, 10.318], [8.072, 0.982, 12.703], [9.312, 0.175, 5.744], [4.91, 4.753, 13.467], [8.178, 5.522, 10.917], [3.502, 3.138, 11.979], [3.102, 7.544, 6.192], [0.295, 9.395, 11.93], [2.342, 8.882, 15.287], [2.51, -0.066, 12.342], [6.279, 9.33, 9.616], [0.331, 4.377, 12.434], [1.569, 10.35, 9.86], [10.354, 1.723, 9.182], [6.445, 5.4, 9.077], [6.207, 5.436, 14.223], [1.259, 4.335, 5.782], [4.125, 8.691, 8.326], [1.658, 5.772, 9.595], [7.865, 5.227, 6.998], [2.407, 1.551, 6.058], [9.245, 7.442, 12.32], [8.444, 6.063, 12.393], [0.943, 5.465, 8.205], [9.067, 4.085, 7.077], [7.761, 9.154, 9.021], [4.274, 7.9, 13.095], [0.387, 9.993, 7.608], [9.257, 8.952, 11.749], [6.525, 1.219, 12.707], [1.448, 0.438, 5.363], [8.958, 1.442, 11.393], [5.117, 9.292, 15.257], [7.754, 7.709, 8.297], [10.417, 3.619, 11.053], [8.077, 10.421, 8.063], [7.15, 4.491, 10.213], [4.497, 4.355, 11.892], [0.643, 8.482, 5.425], [5.111, 9.277, 5.986], [0.287, 9.986, 5.985], [4.492, 8.036, 6.87], [2.027, 2.975, 5.325], [0.948, 0.635, 8.609], [1.867, 4.512, 7.285], [0.925, 3.443, 13.547], [8.289, 9.079, 21.263], [5.849, 1.982, 19.017], [4.408, 9.072, 22.749], [4.216, 1.216, 14.58], [9.77, 0.438, 18.631], [1.028, 0.042, 17.791], [8.762, 0.853, 16.967], [2.105, 5.565, 17.355], [3.275, 3.755, 17.101], [4.796, 7.444, 18.768], [0.454, 0.317, 22.36], [2.209, 9.039, 17.26], [7.174, 0.33, 20.979], [3.604, 7.422, 17.18], [5.653, 6.368, 15.444], [5.705, 0.325, 22.373], [7.258, 5.368, 16.911], [3.046, 5.563, 21.268], [3.262, 9.134, 19.136], [1.599, 9.065, 22.787], [8.484, 5.53, 19.094], [4.408, 5.566, 22.75], [6.024, 0.76, 16.646], [1.6, 5.562, 22.787], [2.356, 6.047, 15.391], [6.853, 5.578, 22.801], [1.603, 2.064, 22.786], [3.369, 5.524, 19.077], [4.458, 3.822, 20.785], [0.456, 7.315, 22.364], [4.454, 0.32, 20.788], [0.455, 3.815, 22.363], [1.898, 2.121, 17.426], [5.853, 9.109, 18.65], [4.411, 2.074, 22.742], [7.303, 4.549, 14.981], [7.254, 2.139, 17.546], [9.676, 7.16, 18.537], [3.604, 0.263, 17.008], [4.788, 0.275, 18.75], [0.564, 5.61, 18.859], [9.924, 3.938, 18.66], [9.701, 0.329, 20.776], [3.321, 2.05, 19.076], [9.705, 7.324, 20.78], [4.458, 7.314, 20.791], [9.658, 9.078, 22.734], [5.705, 3.825, 22.375], [8.291, 5.578, 21.268], [8.763, 6.743, 16.764], [7.176, 7.326, 20.983], [6.854, 2.076, 22.795], [6.851, 9.076, 22.792], [8.226, 9.794, 12.646], [4.618, 3.782, 18.622], [8.579, 3.731, 17.102], [1.927, 0.315, 20.972], [9.66, 5.573, 22.742], [6.002, 3.682, 17.165], [8.289, 2.079, 21.264], [3.044, 9.066, 21.27], [9.019, 9.053, 19.011], [3.889, 7.56, 14.923], [0.875, 7.54, 17.396], [9.703, 3.827, 20.779], [1.932, 7.314, 20.978], [7.176, 3.832, 20.984], [1.928, 3.814, 20.973], [8.484, 2.097, 19.188], [9.662, 2.075, 22.736], [5.707, 7.322, 22.377], [3.044, 2.066, 21.265], [1.432, 1.752, 15.584], [3.769, 5.727, 11.209], [4.544, 7.516, 11.378], [0.769, 3.958, 17.015], [7.018, 6.301, 13.097], [9.898, 2.986, 15.182], [9.979, 9.128, 14.986], [8.084, 9.958, 15.284], [3.191, 1.474, 11.059], [4.789, -0.19, 12.74], [0.157, 7.196, 15.102], [0.957, 0.009, 14.172], [0.468, 2.2, 18.845], [5.894, 5.873, 18.355], [3.018, 3.126, 14.338]]}, "run_times": ["melt and quench of 2 cells with the learned potential PET-MAD, 64 runs (159 atoms): 1,928 to 5,851 s each on 4 vCPUs (AMD EPYC, Intel Xeon).", "r²SCAN relaxation, 124 runs (159 atoms): 124 to 1,254 s each on 16 vCPUs (AMD EPYC, Intel Xeon).", "HSE06 single point, 4 runs (159 atoms): 362 to 1,818 s each on 16 vCPUs (AMD EPYC, Intel Xeon)."]}